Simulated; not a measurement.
{"formula": "Ti6Nb2Al", "space_group": "C2/m", "property": "plasma frequency and Fermi velocity", "method": {"name": "r²SCAN", "program": "The DFT code and BoltzTraP2 26.3.1", "known_error": "In our tests on 28 metals, its plasma frequencies missed the measured ones by 13% in the median and were mostly too high, most of all in the magnets Fe and FeSn, at 1.7 and 2.6 times the measured."}, "notes": ["BoltzTraP2 interpolated the bands from 1018 irreducible k-points. The sums over the Fermi surface are at 300 K, without spin–orbit coupling. The plasma frequency is Drude's, unscreened. All electrons are taken to have one mean free path λ, which isn't calculated. Correlations that make electrons heavier are left out."], "structure": {"cell": {"a": 12.451, "b": 3.855, "c": 6.814, "beta": 108.96}, "sites": [["Ti", "4i", 0.1071, 0, 0.6707], ["Ti", "4i", 0.2233, 0, 0.3248], ["Ti", "4i", 0.3352, 0, 0.0007], ["Nb", "4i", 0.4414, 0, 0.672], ["Al", "2a", 0, 0, 0]], "relaxed_in": "r²SCAN", "starting_structure": "a calculated one from the Alexandria database"}, "values": {"plasma_frequency_eV": 2.5, "rms_fermi_velocity_1e5_m_per_s": 2.11, "resistivity_times_mean_free_path_1e-16_ohm_m2": 18.4, "lowest_plasma_frequency_eV": 2.24, "highest_plasma_frequency_eV": 2.82, "resistivity_times_mean_free_path_along_best_axis_1e-16_ohm_m2": 15.6, "resistivity_times_mean_free_path_along_worst_axis_1e-16_ohm_m2": 22.1}, "ground_state": {"method": "r²SCAN", "program": "dft", "energy_above_hull_meV_per_atom": 75, "magnetic_order": "none"}, "notes_on_the_results": {"notes": ["The plasma frequency is 2.82 eV at 2° from a, 2.40 along b and 2.24 at 2° from the normal to the ab plane, with a root mean square of 2.50. On their own k-mesh, these sums have 0.92 states per eV and atom at the Fermi level.", "The resistivity times λ is 15.6 × 10⁻¹⁶ Ω m² at 3° from a, 18.6 along b and 22.1 at 3° from the normal to the ab plane, with a harmonic mean of 18.4."]}, "run_times": {"this_property": ["r²SCAN single point with band energies, 5 runs (9 atoms, 288 k-points): from 12 s (bands at 396 k-points) to 20 s (bands at 1,018 k-points) on 16 vCPUs (AMD EPYC), summing to 75 s.", "BoltzTraP2, band interpolation and Boltzmann transport, 3 runs (9 atoms, 9 bands): from 4 s (144 irreducible k-points) to 7 s (1,018 irreducible k-points) on 4 vCPUs (AMD EPYC), summing to 15 s.", "Together these used 21 vCPU-minutes."]}}